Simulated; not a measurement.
{"formula": "CaGa2Br4", "space_group": "C2/m", "property": "spin–orbit splittings at the band edges", "method": {"name": "r²SCAN with spin–orbit coupling", "program": "dft", "known_error": "In our tests on 11 semiconductors with no atom heavier than tellurium, r²SCAN's split-off energies were typically 5% under the measured ones (in Carrier and Wei, arXiv:cond-mat/0403409), while its gaps are usually too narrow, and its spin splittings have had only one test against measurement (Sakano et al., arXiv:1205.3005)."}, "notes": ["The bands, and so the gap, were made self-consistent with spin–orbit coupling, with no atom moved.", "The crystal has an inversion, which with time reversal keeps every level twofold, so no band's spins are split.", "Coordinates of k are in the reciprocal axes of the conventional cell.", "The remaining notes are on the crystal's structure and ground state.", "The gap of a halide in r²SCAN+rVV10 is typically 25 to 35% too narrow, by our tests."], "caution": "The crystal's structure or ground state is in some doubt; see the notes after the results.", "structure": {"cell": {"a": 12.134, "b": 4.252, "c": 9.62, "beta": 123.83}, "sites": [["Ca", "2a", 0, 0, 0], ["Ga", "4i", 0.3506, 0, 0.3991], ["Br", "4i", 0.0912, 0, 0.3532], ["Br", "4i", 0.3094, 0, -0.1051]], "relaxed_in": "r²SCAN+rVV10", "starting_structure": "a calculated one from the Alexandria database"}, "values": {"r²SCAN_gap_without_the_coupling_eV": 2.45, "r²SCAN_gap_with_the_coupling_eV": 2.43, "valence_top_at": "zone-boundary point k = (1, 0, 0)", "conduction_bottom_at": "zone-boundary point k = (1, 0, 0)", "valence_spin_splitting_meV": 0, "valence_spin_splitting_coefficient_α_eV_Å": 0, "conduction_spin_splitting_meV": 0, "conduction_spin_splitting_coefficient_α_eV_Å": 0}, "ground_state": {"method": "r²SCAN+rVV10", "program": "dft", "energy_above_hull_meV_per_atom": 103, "magnetic_order": "none"}, "notes_on_the_results": {"notes": ["Without the coupling, neither edge is a threefold level that lies clear of the other bands, so no split-off energy is given.", "The remaining notes are on the crystal's structure and ground state.", "The crystal's relaxation moved far from the starting structure."]}, "run_times": {"this_property": ["r²SCAN single point, 2 runs (7 atoms): 7 s (48 k-points) and 15 s (200 k-points) on 4 vCPUs (Intel Xeon).", "r²SCAN single point with band energies, 2 runs (7 atoms, 48 k-points): 11 s (bands at 21 k-points) and 15 s (bands at 105 k-points) on 4 vCPUs (Intel Xeon).", "r²SCAN+SOC single point with band energies (7 atoms, 48 k-points, with a search for the band edges over many further k-points): 11 s on 16 vCPUs (Intel Xeon).", "Together these used 6.1 vCPU-minutes."]}}